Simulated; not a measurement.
{"formula": "Sc2Au", "space_group": "Pnma", "property": "Mössbauer parameters", "of": {"nucleus": "197Au"}, "method": {"name": "r²SCAN", "program": "dft", "known_error": "Those of linear gold(I) were 11 to 38% too small, and those of square-planar gold(III) up to 1.9 mm/s off, most of all where the measured one is near zero."}, "notes": ["Spin–orbit coupling is left out, which can move the gradients at and beside Au. In our tests it moved some heavy elements' by next to nothing, and Bi's in Bi₂Se₃ by over half.", "The line was fitted to shifts from −1.47 to +2.45 mm/s, so one outside that range may be further off."], "structure": {"cell": {"a": 6.552, "b": 4.671, "c": 8.334}, "sites": [["Sc", "4c", 0.016, 0.25, 0.1843], ["Sc", "4c", 0.1535, 0.25, 0.5781], ["Au", "4c", 0.2425, 0.25, 0.9018]], "relaxed_in": "r²SCAN", "starting_structure": "a calculated one from the Materials Project"}, "values": {"sites": {"Au": {"isomer_shift_mm_per_s": null, "quadrupole_splitting_mm_per_s": 2.71, "Vzz_1e21_V_per_m2": 23.8, "asymmetry": 0.66, "Vzz_axis": "at 12° to its shortest bond (to Sc)"}}}, "ground_state": {"method": "r²SCAN", "program": "dft", "energy_above_hull_meV_per_atom": 0, "magnetic_order": "none"}, "notes_on_the_results": {"notes": ["The parameters are for atoms at rest. Velocities are for the γ ray of 77.3 keV. The splitting has the sign of eQVzz, for the ground level's tabulated quadrupole moment Q of +547 mb (Stone, IAEA, INDC(NDS)-0833, 2021).", "At Au the isomer shift comes out as +6.77 mm/s.", "By Löwdin's projections in the DFT code, Au's d orbitals hold 9.51 electrons, and dxy + dx²−y² − (dxz + dyz)/2 − dz² is −0.01, with z along the axis of Vzz. These counts move charge from anions to cations, so they compare only between sites with like neighbours, and to about 0.03 electron. A positive imbalance makes Vzz more positive, but uneven p orbitals, which aren't counted, often outweigh it.", "The isomer shift is against a source in Pt, from the density at the nucleus by a straight line that is fitted to the measured shifts of 12 sites. It misses those by nearly a fifth of their range, so the shift isn't given as a value."]}, "run_times": {"this_property": ["r²SCAN single point with electric field gradients (12 atoms, 756 k-points): 2.4 min on 4 vCPUs (Intel Xeon).", "r²SCAN single point with electric field gradients on a coarser k-mesh as a check (12 atoms, 360 k-points): 34 s on 4 vCPUs (Intel Xeon).", "r²SCAN single point (12 atoms, 360 k-points): 15 s on 16 vCPUs (AMD EPYC).", "Together these used 16 vCPU-minutes."]}}